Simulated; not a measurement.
{"formula": "KSc(SeO3)2", "space_group": "Pnma", "property": "electric field gradients and quadrupole couplings", "method": {"name": "r²SCAN", "program": "dft", "known_error": "In our tests on 74 crystals, 83 quadrupole couplings of various elements lay typically 10% from the measured ones, and within 25% four times in five, though small ones can be far off."}, "notes": ["The gradients are for atoms at rest. Vzz is the tensor's principal value of largest size. A coupling is the size of eQVzz/h, for the isotope's tabulated quadrupole moment Q (Stone, IAEA, INDC(NDS)-0833, 2021). A site's number counts its element's sites in the structure's order.", "The remaining notes are on the crystal's structure and ground state.", "The gap in r²SCAN is typically 20 to 30% too narrow, by our tests."], "caution": "Some of these results are doubtful; see the notes after them.", "values": {"sites": {"K": {"Vzz_1e21_V_per_m2": 1.85, "asymmetry": 0.05, "isotope": "39K", "quadrupole_coupling_size_MHz": 2.7, "highest_NQR_line_MHz": 1.35}, "Sc": {"Vzz_1e21_V_per_m2": 0.77, "asymmetry": 0.8, "Vzz_axis": "at 89° to its shortest bond (to O)", "isotope": "45Sc", "quadrupole_coupling_size_MHz": 4.11, "highest_NQR_line_MHz": 0.82}, "Se1": {"Vzz_1e21_V_per_m2": -33.6, "asymmetry": 0.02}, "Se2": {"Vzz_1e21_V_per_m2": -35.5, "asymmetry": 0.0}, "O1": {"Vzz_1e21_V_per_m2": 13.5, "asymmetry": 0.02, "isotope": "17O", "quadrupole_coupling_size_MHz": 8.37, "highest_NQR_line_MHz": 2.51}, "O2": {"Vzz_1e21_V_per_m2": 13.4, "asymmetry": 0.09, "isotope": "17O", "quadrupole_coupling_size_MHz": 8.32, "highest_NQR_line_MHz": 2.49}, "O3": {"Vzz_1e21_V_per_m2": 13.8, "asymmetry": 0.08, "isotope": "17O", "quadrupole_coupling_size_MHz": 8.51, "highest_NQR_line_MHz": 2.55}, "O4": {"Vzz_1e21_V_per_m2": 13.9, "asymmetry": 0.04, "isotope": "17O", "quadrupole_coupling_size_MHz": 8.58, "highest_NQR_line_MHz": 2.57}}}, "structure": {"cell": {"a": 13.2, "b": 5.569, "c": 8.31}, "sites": [["K", "4c", 0.1261, 0.25, 0.0077], ["Sc", "4c", 0.3989, 0.25, 0.1993], ["Se", "4c", 0.2043, 0.25, 0.4917], ["Se", "4c", 0.4357, 0.25, 0.7886], ["O", "4c", 0.3278, 0.25, 0.4301], ["O", "4c", 0.4739, 0.25, 0.9821], ["O", "8d", -0.0016, 0.5142, 0.2104], ["O", "8d", 0.2062, 0.0122, 0.6201]], "relaxed_in": "r²SCAN", "starting_structure": "a calculated one from the Materials Cloud three-dimensional crystals database, as copied in the data set Massive Atomic Diversity"}, "ground_state": {"method": "r²SCAN", "program": "dft", "energy_above_hull_meV_per_atom": 0, "magnetic_order": "none"}, "notes_on_the_results": {"notes": ["Where the asymmetry is near 1, Vzz's sign and axis say little."]}, "run_times": {"this_property": ["r²SCAN single point with electric field gradients (40 atoms, 60 k-points): 15 s on 16 vCPUs (AMD EPYC)."]}}